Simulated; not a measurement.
{"material": "amorphous SiO₂/largely crystalline HfO₂ with an oxide layer of 50% Ce and 50% Ge", "family": "dipole layers between amorphous silica and largely crystalline hafnia", "design": {"dopant": "Ge", "codopant": "Ce", "share": 50}, "added_cations_1e14_per_cm2": {"Ce": 3.63, "Ge": 3.63}, "method": "Learned potentials made this structure. NEP89 quenched the two films, and PET-MAD relaxed them, and then, with every mass set to 25 u, melted the middle of the stack at 5000 K, held it at 3200 K for 4.5 ps, cooled it to 1400 K in 9 ps and then to 100 K, and relaxed it. r²SCAN at 500 eV (PAW, Γ point, dipole correction) then relaxed it for up to 12 steps, towards 0.12 eV/Å. Atoms tagged 0 stayed where the potentials put them, and those tagged 2 moved as one body. The undoped stacks' and crystalline oxides' values were calculated beforehand in the DFT code, with the same PAW files. A threshold shift is the vacuum step of a blank, which is the same stack with a layer of HfO₂, less this stack's.", "check_against_measurements": "This method missed its check: for six elements, differences between mean shifts were 0.32 V off, where 0.25 was allowed and predicting no change gives 0.44. That supports a large change's direction, and not its size. The other quantities are unchecked. No measured shift was compared for Ce. No measured shift was compared for Ge.", "limits": "There is no silicon channel, gate metal or fixed charge, and the layer was put at the interface by hand. The potentials have no explicit long-range electrostatics. PET-MAD's energies favour large dipoles more than r²SCAN's do, so it probably exaggerates differences between layers. The slab's free faces can set its gap. The melt's height is fixed by an assumed volume for each oxide, which the added thickness mostly repeats.", "note": "This is one small glass. Its step scatters from glass to glass by 0.6 to 1.2 V, depending on the layer, so only the mean of many is a prediction. A state's shares are as the DFT code divides it among the atoms, and another division would give other shares.", "zero_of_the_shifts": "The blank only adds HfO₂ to HfO₂, which should shift nothing, yet its vacuum step lies 0.26 ± 0.05 V from that of the stack with no layer, for an unknown cause. So the zero of these shifts is unsure by about that much, and those from the blank were mostly more negative than the measured ones.", "threshold_shift_of_all_cells_V": {"mean": -0.392, "standard_error": 0.061, "cells": 122, "mean_from_the_stack_with_no_layer": -0.126}, "r2SCAN": {"vacuum_step_hafnia_less_silica_eV": -0.297, "slab_gap_eV": 0.397, "highest_filled_state_shares": {"O": 0.93, "Si": 0.0, "Hf": 0.04, "Ge": 0.0, "Ce": 0.02}, "lowest_empty_state_shares": {"O": 0.03, "Si": 0.0, "Hf": 0.0, "Ge": 0.0, "Ce": 0.97}, "threshold_shift_V": -1.348, "largest_force_left_eV_per_angstrom": 0.118, "dopants": {"Ce": {"effective_coordination_number": 4.21, "oxygen_bond_angstrom": 2.198, "share_of_its_oxygens_on_Si": 0.32, "share_of_its_oxygens_on_Hf": 0.42}, "Ge": {"effective_coordination_number": 4.41, "oxygen_bond_angstrom": 1.801, "share_of_its_oxygens_on_Si": 0.0, "share_of_its_oxygens_on_Hf": 0.69}}, "Si_O_Si_bridges": 45, "oxygens_on_one_Si": 6, "O_O_bonds": 0}, "structure_from_the_learned_potentials": {"cell_angstrom": [10.5, 10.5, 29.0], "elements": "O Si Si O O Si Si O O Si O O Si O O O O O Si O O O O O O O O O Si O O Si O O O Si Si O O O Si O O O Si O O Si O O Si Si Si O Si O O O O Si O O Si Si Si O Si Si O O O O O O Hf O Hf Hf O O O O Hf Hf O Hf O O O O O O Hf Hf O O Hf Hf O O Hf O O Hf Hf O O O O Hf Hf O O Hf O O Hf O O O O O Hf O O Hf O Hf O Hf O O O O Hf O O O Hf O O O O Hf O O O O Ge O Ge Ce Ge O O O O O O O Ce Ge Ce O O Ce O O", "tags": "011101000001011010001111010101010000000011110111101000111001010111011001112211222121221112221211221122122221111211211122121212111222221211221121111111111111111111111111", "positions_angstrom": [[0.079, 10.281, 7.542], [2.355, 7.946, 13.122], [8.545, 3.656, 11.138], [1.167, 3.428, 9.629], [1.404, 2.57, 7.338], [6.532, 3.294, 8.984], [5.028, 10.358, 6.906], [2.867, 2.865, 5.228], [10.083, 4.404, 7.562], [9.795, 4.608, 5.95], [2.537, 8.238, 8.31], [8.023, 3.229, 9.659], [1.362, 2.436, 5.717], [6.57, 8.743, 10.498], [5.083, 0.194, 11.119], [9.0, 10.304, 5.383], [8.549, 2.249, 11.96], [5.268, 10.115, 8.485], [1.043, 3.939, 8.138], [8.203, 4.44, 5.599], [8.65, 9.089, 8.972], [7.488, 4.733, 11.725], [9.641, 10.362, 11.962], [0.583, 9.033, 9.952], [4.459, 1.349, 6.603], [9.124, 7.989, 11.341], [0.972, 0.906, 5.326], [7.665, 6.589, 9.779], [0.024, 10.211, 5.905], [2.068, 4.675, 11.638], [4.045, 9.175, 6.373], [4.804, 1.843, 11.176], [6.815, 3.069, 7.382], [0.403, 8.743, 5.383], [2.076, 5.134, 7.743], [9.358, 0.05, 8.594], [3.682, 5.298, 7.965], [0.218, 3.483, 5.19], [10.279, 6.094, 5.5], [7.656, 1.917, 5.263], [6.608, 5.713, 10.68], [9.651, 3.876, 20.2], [9.968, 4.358, 11.259], [0.798, 2.271, 12.063], [0.621, 7.326, 6.123], [3.65, 5.592, 9.613], [3.293, 1.814, 11.691], [6.07, 10.215, 9.935], [7.444, 0.54, 10.286], [2.228, 7.192, 5.913], [10.393, 9.007, 11.438], [4.264, 2.882, 6.074], [7.805, 0.562, 6.128], [8.265, 0.832, 7.673], [8.822, 0.947, 11.067], [5.411, 2.261, 9.646], [6.016, 4.762, 9.48], [6.435, 10.212, 6.124], [4.238, 3.925, 7.331], [2.554, 5.953, 10.777], [4.31, 6.599, 7.212], [1.257, 6.578, 9.994], [3.308, 7.849, 6.922], [0.926, 3.612, 11.212], [1.123, 7.828, 8.976], [9.822, 1.029, 9.776], [7.058, 3.302, 5.811], [8.049, 8.103, 10.108], [5.742, 6.437, 11.814], [5.545, 3.432, 5.195], [0.199, 7.421, 7.708], [7.047, 10.248, 13.731], [9.713, 7.218, 19.961], [6.974, 3.84, 19.811], [4.196, 3.81, 22.284], [0.314, 3.812, 23.759], [6.077, 9.124, 19.687], [5.986, 5.608, 19.779], [5.611, 5.564, 21.802], [3.082, 5.559, 21.996], [2.756, 0.308, 23.807], [1.11, 8.878, 12.481], [6.859, 2.059, 23.385], [0.661, 5.559, 19.742], [8.333, 5.56, 21.997], [6.86, 9.058, 23.385], [4.665, 0.294, 20.115], [1.808, 8.509, 17.84], [10.432, 10.325, 17.666], [8.005, 7.308, 23.809], [5.565, 3.812, 23.757], [5.608, 2.062, 21.799], [3.057, 3.81, 18.345], [1.611, 9.057, 23.386], [7.235, 2.554, 17.594], [4.686, 5.581, 18.252], [1.61, 5.558, 23.387], [4.197, 7.31, 22.286], [2.169, 5.736, 18.388], [10.167, 5.121, 18.017], [1.61, 2.059, 23.385], [0.314, 0.312, 23.758], [1.813, 2.168, 17.791], [9.447, 3.81, 22.285], [9.446, 7.311, 22.285], [0.314, 7.314, 23.761], [0.36, 2.063, 21.801], [5.664, 2.744, 12.195], [7.514, 5.874, 18.076], [8.601, 3.943, 18.492], [5.657, 2.076, 19.653], [3.083, 9.058, 21.997], [7.03, 0.567, 19.508], [3.308, 7.393, 18.664], [8.006, 0.308, 23.807], [1.53, 10.472, 15.005], [8.461, 0.47, 18.089], [7.089, 7.295, 20.051], [2.755, 7.306, 23.809], [3.082, 2.061, 21.996], [5.284, 8.255, 17.986], [8.332, 9.06, 21.997], [5.376, 6.69, 16.581], [2.756, 3.809, 23.81], [1.762, 7.474, 20.096], [9.446, 0.31, 22.284], [5.914, 4.689, 15.941], [0.656, 1.905, 19.627], [1.684, 3.711, 19.86], [4.195, 0.31, 22.284], [5.564, 0.314, 23.757], [0.361, 5.564, 21.802], [8.332, 2.061, 21.995], [5.564, 7.313, 23.76], [0.699, 9.228, 19.538], [0.36, 9.063, 21.801], [9.699, 0.306, 20.1], [7.928, 8.996, 18.555], [6.861, 5.558, 23.386], [5.611, 9.063, 21.802], [4.554, 7.374, 20.251], [1.736, 2.485, 14.754], [8.006, 3.808, 23.809], [0.652, 1.175, 16.336], [1.786, 0.278, 19.866], [7.348, 0.081, 16.47], [9.727, 7.502, 17.231], [2.971, 7.062, 11.881], [7.753, 0.844, 14.964], [4.551, 2.526, 15.185], [5.901, 2.913, 16.418], [5.732, 8.607, 13.129], [3.09, 3.546, 15.05], [9.475, 1.208, 15.213], [6.997, 2.485, 14.927], [4.366, 3.748, 20.136], [2.65, 4.463, 16.418], [3.772, 4.598, 13.794], [3.498, 7.072, 16.482], [9.687, 2.219, 18.106], [1.956, 0.845, 13.193], [8.5, 7.32, 18.627], [5.795, 4.285, 13.623], [3.543, 9.044, 13.387], [5.924, 7.28, 14.683], [1.099, 6.915, 16.45], [1.658, 7.171, 14.334], [4.734, 2.611, 17.828]]}, "structure_after_r2SCAN": {"cell_angstrom": [10.5, 10.5, 29.0], "elements": "O Si Si O O Si Si O O Si O O Si O O O O O Si O O O O O O O O O Si O O Si O O O Si Si O O O Si O O O Si O O Si O O Si Si Si O Si O O O O Si O O Si Si Si O Si Si O O O O O O Hf O Hf Hf O O O O Hf Hf O Hf O O O O O O Hf Hf O O Hf Hf O O Hf O O Hf Hf O O O O Hf Hf O O Hf O O Hf O O O O O Hf O O Hf O Hf O Hf O O O O Hf O O O Hf O O O O Hf O O O O Ge O Ge Ce Ge O O O O O O O Ce Ge Ce O O Ce O O", "tags": "011101000001011010001111010101010000000011110111101000111001010111011001112211222121221112221211221122122221111211211122121212111222221211221121111111111111111111111111", "positions_angstrom": [[0.079, 10.281, 7.542], [2.37, 7.971, 13.022], [8.55, 3.672, 11.091], [1.18, 3.433, 9.62], [1.404, 2.57, 7.338], [6.536, 3.297, 8.959], [5.028, 10.358, 6.906], [2.867, 2.865, 5.228], [10.083, 4.404, 7.562], [9.795, 4.608, 5.95], [2.537, 8.238, 8.31], [8.025, 3.233, 9.624], [1.362, 2.436, 5.717], [6.571, 8.778, 10.472], [5.068, 0.229, 11.096], [9.0, 10.304, 5.383], [8.542, 2.282, 11.936], [5.268, 10.115, 8.485], [1.043, 3.939, 8.138], [8.203, 4.44, 5.599], [8.638, 9.1, 8.94], [7.51, 4.79, 11.625], [9.608, 10.356, 11.941], [0.553, 9.048, 9.918], [4.459, 1.349, 6.603], [9.102, 7.985, 11.304], [0.972, 0.906, 5.326], [7.646, 6.629, 9.665], [0.024, 10.211, 5.905], [2.027, 4.715, 11.635], [4.045, 9.175, 6.373], [4.792, 1.895, 11.088], [6.815, 3.069, 7.382], [0.403, 8.743, 5.383], [2.076, 5.134, 7.743], [9.358, 0.05, 8.594], [3.682, 5.298, 7.965], [0.218, 3.483, 5.19], [10.279, 6.094, 5.5], [7.656, 1.917, 5.263], [6.616, 5.747, 10.58], [9.714, 4.141, 19.915], [9.963, 4.387, 11.214], [0.746, 2.273, 11.994], [0.621, 7.326, 6.123], [3.646, 5.575, 9.608], [3.27, 1.925, 11.522], [6.07, 10.255, 9.917], [7.435, 0.572, 10.276], [2.228, 7.192, 5.913], [10.37, 9.015, 11.409], [4.264, 2.882, 6.074], [7.805, 0.562, 6.128], [8.265, 0.832, 7.673], [8.815, 0.964, 11.062], [5.412, 2.25, 9.559], [6.012, 4.77, 9.417], [6.435, 10.212, 6.124], [4.238, 3.925, 7.331], [2.545, 5.964, 10.753], [4.31, 6.599, 7.212], [1.241, 6.585, 9.981], [3.308, 7.849, 6.922], [0.916, 3.633, 11.191], [1.119, 7.836, 8.969], [9.816, 1.037, 9.771], [7.058, 3.302, 5.811], [8.039, 8.12, 10.065], [5.769, 6.492, 11.704], [5.545, 3.432, 5.195], [0.199, 7.421, 7.708], [7.09, 10.38, 13.518], [9.782, 7.441, 19.655], [7.047, 4.04, 19.524], [4.248, 4.041, 22.019], [0.366, 4.044, 23.494], [6.125, 9.339, 19.44], [6.05, 5.805, 19.533], [5.663, 5.796, 21.536], [3.134, 5.791, 21.731], [2.808, 0.54, 23.542], [1.111, 8.902, 12.414], [6.912, 2.29, 23.12], [0.739, 5.775, 19.51], [8.385, 5.791, 21.732], [6.912, 9.29, 23.12], [4.72, 0.509, 19.838], [1.751, 8.62, 17.561], [10.475, 10.51, 17.428], [8.057, 7.539, 23.543], [5.617, 4.044, 23.491], [5.661, 2.294, 21.534], [3.134, 4.02, 18.117], [1.663, 9.288, 23.121], [7.367, 2.772, 17.281], [4.752, 5.767, 17.991], [1.662, 5.79, 23.122], [4.249, 7.541, 22.021], [2.258, 5.938, 18.163], [10.272, 5.354, 17.723], [1.662, 2.29, 23.12], [0.367, 0.544, 23.493], [1.903, 2.347, 17.554], [9.5, 4.041, 22.02], [9.499, 7.542, 22.02], [0.366, 7.545, 23.496], [0.412, 2.295, 21.536], [5.677, 2.792, 12.073], [7.559, 6.062, 17.824], [8.671, 4.17, 18.217], [5.712, 2.276, 19.434], [3.135, 9.29, 21.732], [7.092, 0.807, 19.268], [3.356, 7.625, 18.385], [8.058, 0.54, 23.542], [1.578, 10.594, 14.882], [8.515, 0.698, 17.869], [7.15, 7.505, 19.786], [2.807, 7.538, 23.544], [3.134, 2.293, 21.73], [5.352, 8.459, 17.721], [8.384, 9.292, 21.731], [5.428, 6.872, 16.376], [2.808, 4.04, 23.545], [1.826, 7.695, 19.843], [9.498, 0.542, 22.018], [5.98, 4.849, 15.687], [0.739, 2.104, 19.395], [1.753, 3.923, 19.608], [4.248, 0.542, 22.019], [5.616, 0.545, 23.492], [0.413, 5.795, 21.537], [8.384, 2.292, 21.73], [5.616, 7.544, 23.495], [0.731, 9.428, 19.3], [0.413, 9.294, 21.536], [9.756, 0.545, 19.828], [7.984, 9.238, 18.336], [6.913, 5.79, 23.121], [5.663, 9.294, 21.537], [4.608, 7.596, 19.968], [1.782, 2.614, 14.538], [8.058, 4.04, 23.544], [0.691, 1.381, 16.162], [1.844, 0.465, 19.597], [7.384, 0.274, 16.241], [9.632, 7.683, 16.899], [3.017, 7.119, 11.78], [7.819, 1.006, 14.738], [4.579, 2.694, 14.974], [5.967, 3.078, 16.186], [5.738, 8.747, 12.988], [3.112, 3.704, 14.835], [9.533, 1.381, 14.953], [7.023, 2.625, 14.665], [4.438, 3.98, 19.87], [2.674, 4.642, 16.183], [3.806, 4.742, 13.58], [3.58, 7.264, 16.227], [9.795, 2.435, 17.831], [1.986, 0.897, 13.074], [8.518, 7.546, 18.367], [5.832, 4.407, 13.451], [3.548, 9.083, 13.289], [6.043, 7.425, 14.459], [1.03, 6.978, 16.293], [1.662, 7.14, 14.17], [4.825, 2.813, 17.586]]}, "run_times": ["melt and quench of 2 cells with the learned potential PET-MAD, 64 runs (168 atoms): 2,917 to 5,629 s each on 4 vCPUs (AMD EPYC, Intel Xeon).", "r²SCAN relaxation, 128 runs (168 atoms): 474 to 12,619 s each on 16 vCPUs (AMD EPYC, Intel Xeon).", "HSE06 single point, 4 runs (168 atoms): 518 to 1,249 s each on 16 vCPUs (AMD EPYC, Intel Xeon)."]}